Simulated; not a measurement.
{"material": "amorphous SiO₂/largely crystalline HfO₂ with an oxide layer of 50% Ge and 50% Tl", "family": "dipole layers between amorphous silica and largely crystalline hafnia", "design": {"dopant": "Tl", "codopant": "Ge", "share": 50}, "added_cations_1e14_per_cm2": {"Ge": 3.63, "Tl": 3.63}, "method": "Learned potentials made this structure. NEP89 quenched the two films, and PET-MAD relaxed them, and then, with every mass set to 25 u, melted the middle of the stack at 5000 K, held it at 3200 K for 4.5 ps, cooled it to 1400 K in 9 ps and then to 100 K, and relaxed it. r²SCAN at 500 eV (PAW, Γ point, dipole correction) then relaxed it for up to 12 steps, towards 0.12 eV/Å. Atoms tagged 0 stayed where the potentials put them, and those tagged 2 moved as one body. The undoped stacks' and crystalline oxides' values were calculated beforehand in the DFT code, with the same PAW files. A threshold shift is the vacuum step of a blank, which is the same stack with a layer of HfO₂, less this stack's.", "check_against_measurements": "This method missed its check: for six elements, differences between mean shifts were 0.32 V off, where 0.25 was allowed and predicting no change gives 0.44. That supports a large change's direction, and not its size. The other quantities are unchecked. No measured shift was compared for Ge. No measured shift was compared for Tl.", "limits": "There is no silicon channel, gate metal or fixed charge, and the layer was put at the interface by hand. The potentials have no explicit long-range electrostatics. PET-MAD's energies favour large dipoles more than r²SCAN's do, so it probably exaggerates differences between layers. The slab's free faces can set its gap. The melt's height is fixed by an assumed volume for each oxide, which the added thickness mostly repeats.", "note": "This is one small glass. Its step scatters from glass to glass by 0.6 to 1.2 V, depending on the layer, so only the mean of many is a prediction. A state's shares are as the DFT code divides it among the atoms, and another division would give other shares.", "zero_of_the_shifts": "The blank only adds HfO₂ to HfO₂, which should shift nothing, yet its vacuum step lies 0.26 ± 0.05 V from that of the stack with no layer, for an unknown cause. So the zero of these shifts is unsure by about that much, and those from the blank were mostly more negative than the measured ones.", "threshold_shift_of_all_cells_V": {"mean": -0.809, "standard_error": 0.084, "cells": 128, "mean_from_the_stack_with_no_layer": -0.544}, "r2SCAN": {"vacuum_step_hafnia_less_silica_eV": -0.759, "slab_gap_eV": 3.564, "highest_filled_state_shares": {"O": 0.61, "Si": 0.0, "Hf": 0.04, "Ge": 0.0, "Tl": 0.35}, "lowest_empty_state_shares": {"O": 0.4, "Si": 0.0, "Hf": 0.36, "Ge": 0.02, "Tl": 0.21}, "threshold_shift_V": -0.886, "largest_force_left_eV_per_angstrom": 0.114, "dopants": {"Ge": {"effective_coordination_number": 4.17, "oxygen_bond_angstrom": 1.778, "share_of_its_oxygens_on_Si": 0.12, "share_of_its_oxygens_on_Hf": 0.81}, "Tl": {"effective_coordination_number": 3.45, "oxygen_bond_angstrom": 2.688, "share_of_its_oxygens_on_Si": 0.2, "share_of_its_oxygens_on_Hf": 0.87}}, "Si_O_Si_bridges": 46, "oxygens_on_one_Si": 4, "O_O_bonds": 0}, "structure_from_the_learned_potentials": {"cell_angstrom": [10.5, 10.5, 29.0], "elements": "O Si Si O O Si Si O O Si O O Si O O O O O Si O O O O O O O O O Si O O Si O O O Si Si O O O Si O O O Si O O Si O O Si Si Si O Si O O O O Si O O Si Si Si O Si Si O O O O O O Hf O Hf Hf O O O O Hf Hf O Hf O O O O O O Hf Hf O O Hf Hf O O Hf O O Hf Hf O O O O Hf Hf O O Hf O O Hf O O O O O Hf O O Hf O Hf O Hf O O O O Hf O O O Hf O O O O Hf Ge O Tl Ge O O Ge O O O Ge Tl O Tl O O Tl O", "tags": "011101000001011010001111010101010000000011110111101000111001010111011001112211222121221112221211221122122221111211211122121212111222221211221121111111111111111111", "positions_angstrom": [[0.079, 10.281, 7.58], [8.209, 3.259, 11.449], [6.844, 5.677, 10.63], [0.868, 3.58, 9.716], [1.404, 2.57, 7.376], [6.784, 3.22, 9.0], [5.028, 10.358, 6.944], [2.867, 2.865, 5.266], [10.083, 4.404, 7.6], [9.795, 4.608, 5.988], [2.537, 8.238, 8.348], [8.126, 2.936, 9.859], [1.362, 2.436, 5.755], [8.966, 8.317, 11.611], [4.425, 0.323, 10.882], [9.0, 10.304, 5.421], [7.509, 6.984, 9.956], [5.268, 10.115, 8.523], [1.043, 3.939, 8.176], [8.203, 4.44, 5.637], [8.687, 9.194, 9.166], [5.544, 6.16, 11.47], [1.476, 1.77, 11.481], [0.68, 8.901, 10.161], [4.459, 1.349, 6.641], [10.172, 0.07, 12.087], [0.972, 0.906, 5.364], [4.411, 8.221, 10.268], [0.024, 10.211, 5.942], [0.239, 5.805, 12.397], [4.045, 9.175, 6.411], [4.559, 1.932, 10.645], [6.815, 3.069, 7.42], [0.403, 8.743, 5.421], [2.076, 5.134, 7.781], [9.358, 0.05, 8.632], [3.682, 5.298, 8.003], [0.218, 3.483, 5.228], [10.279, 6.094, 5.538], [7.656, 1.917, 5.301], [4.171, 6.704, 10.789], [4.978, 3.873, 16.581], [7.721, 6.645, 14.042], [3.287, 2.602, 9.903], [0.621, 7.326, 6.161], [3.856, 5.648, 9.585], [4.596, 2.714, 12.063], [5.166, 9.628, 10.061], [6.64, 9.408, 10.728], [2.228, 7.192, 5.951], [10.47, 9.035, 11.632], [4.264, 2.882, 6.112], [7.805, 0.562, 6.166], [8.265, 0.832, 7.711], [10.415, 1.422, 11.247], [5.761, 2.147, 9.62], [6.385, 4.742, 9.39], [6.435, 10.212, 6.162], [4.238, 3.925, 7.369], [1.565, 5.875, 11.517], [4.31, 6.599, 7.25], [1.166, 6.415, 10.007], [3.308, 7.849, 6.96], [2.02, 3.11, 10.747], [1.135, 7.739, 9.054], [9.95, 1.026, 9.763], [7.058, 3.302, 5.849], [7.903, 8.477, 10.366], [2.926, 6.772, 11.837], [5.545, 3.432, 5.232], [0.199, 7.421, 7.746], [9.658, 2.699, 11.888], [9.531, 7.157, 20.079], [7.528, 5.208, 18.862], [4.245, 3.752, 22.246], [0.363, 3.754, 23.721], [7.189, 7.746, 15.565], [0.162, 8.495, 16.055], [5.661, 5.506, 21.764], [3.131, 5.501, 21.958], [2.805, 0.25, 23.769], [6.875, 7.496, 19.309], [6.909, 2.001, 23.347], [0.717, 5.703, 19.687], [8.382, 5.502, 21.959], [6.91, 9.0, 23.347], [0.544, 10.421, 15.431], [1.619, 7.445, 19.566], [7.505, 2.475, 18.908], [8.054, 7.25, 23.771], [5.614, 3.754, 23.719], [5.658, 2.004, 21.761], [9.619, 6.992, 13.584], [1.66, 8.999, 23.348], [8.631, 7.754, 17.167], [7.933, 3.794, 16.298], [1.66, 5.5, 23.349], [4.246, 7.252, 22.248], [2.241, 4.386, 11.669], [5.082, 1.36, 17.844], [1.66, 2.001, 23.347], [0.364, 0.254, 23.72], [0.453, 9.374, 17.822], [9.497, 3.752, 22.247], [9.496, 7.253, 22.247], [0.363, 7.256, 23.723], [0.409, 2.005, 21.763], [5.339, 1.647, 14.548], [10.025, 0.244, 20.14], [1.389, 0.881, 16.965], [5.702, 5.613, 19.728], [3.132, 9.0, 21.959], [1.792, 3.998, 19.511], [5.784, 1.753, 19.612], [8.055, 0.25, 23.769], [9.744, 3.705, 20.109], [8.803, 3.686, 18.13], [6.055, 4.35, 14.092], [2.804, 7.248, 23.771], [3.131, 2.003, 21.958], [4.411, 8.718, 17.976], [8.381, 9.002, 21.959], [5.448, 9.022, 19.625], [2.806, 3.751, 23.772], [2.356, 2.474, 16.344], [9.495, 0.252, 22.246], [4.393, 0.213, 20.222], [4.294, 2.017, 16.255], [7.215, 2.399, 12.396], [4.245, 0.252, 22.246], [5.613, 0.256, 23.72], [0.411, 5.506, 21.764], [8.382, 2.003, 21.957], [5.613, 7.255, 23.722], [1.012, 9.397, 19.709], [0.41, 9.005, 21.763], [5.39, 8.71, 15.403], [2.381, 8.111, 15.875], [6.91, 5.5, 23.348], [5.66, 9.005, 21.764], [4.492, 7.132, 20.17], [1.886, 0.681, 19.005], [8.056, 3.75, 23.771], [0.773, 2.32, 19.728], [6.412, 4.532, 15.846], [6.836, 10.454, 19.585], [8.794, 0.815, 14.581], [8.455, 6.802, 18.689], [10.413, 2.248, 17.849], [3.26, 0.104, 16.207], [3.888, 8.933, 16.356], [7.893, 4.856, 11.573], [9.926, 5.559, 18.125], [0.13, 6.657, 15.202], [5.789, 2.802, 13.355], [2.345, 5.448, 15.787], [4.933, 3.784, 19.995], [8.381, 0.18, 17.947], [6.351, 6.178, 16.412], [8.998, 8.725, 14.816], [2.687, 9.935, 13.496], [0.649, 8.352, 12.886]]}, "structure_after_r2SCAN": {"cell_angstrom": [10.5, 10.5, 29.0], "elements": "O Si Si O O Si Si O O Si O O Si O O O O O Si O O O O O O O O O Si O O Si O O O Si Si O O O Si O O O Si O O Si O O Si Si Si O Si O O O O Si O O Si Si Si O Si Si O O O O O O Hf O Hf Hf O O O O Hf Hf O Hf O O O O O O Hf Hf O O Hf Hf O O Hf O O Hf Hf O O O O Hf Hf O O Hf O O Hf O O O O O Hf O O Hf O Hf O Hf O O O O Hf O O O Hf O O O O Hf Ge O Tl Ge O O Ge O O O Ge Tl O Tl O O Tl O", "tags": "011101000001011010001111010101010000000011110111101000111001010111011001112211222121221112221211221122122221111211211122121212111222221211221121111111111111111111", "positions_angstrom": [[0.079, 10.281, 7.58], [8.287, 3.174, 11.416], [6.894, 5.632, 10.663], [0.948, 3.561, 9.711], [1.404, 2.57, 7.376], [6.84, 3.217, 9.005], [5.028, 10.358, 6.944], [2.867, 2.865, 5.266], [10.083, 4.404, 7.6], [9.795, 4.608, 5.988], [2.537, 8.238, 8.348], [8.22, 2.948, 9.802], [1.362, 2.436, 5.755], [9.005, 8.363, 11.632], [4.503, 0.312, 10.914], [9.0, 10.304, 5.421], [7.612, 6.932, 10.022], [5.268, 10.115, 8.523], [1.043, 3.939, 8.176], [8.203, 4.44, 5.637], [8.702, 9.171, 9.139], [5.586, 6.147, 11.47], [1.559, 1.723, 11.438], [0.7, 8.874, 10.167], [4.459, 1.349, 6.641], [10.282, 0.049, 12.131], [0.972, 0.906, 5.364], [4.448, 8.208, 10.243], [0.024, 10.211, 5.942], [0.284, 5.742, 12.314], [4.045, 9.175, 6.411], [4.674, 1.924, 10.719], [6.815, 3.069, 7.42], [0.403, 8.743, 5.421], [2.076, 5.134, 7.781], [9.358, 0.05, 8.632], [3.682, 5.298, 8.003], [0.218, 3.483, 5.228], [10.279, 6.094, 5.538], [7.656, 1.917, 5.301], [4.223, 6.694, 10.776], [5.338, 3.503, 16.599], [8.001, 6.436, 14.157], [3.416, 2.616, 9.972], [0.621, 7.326, 6.161], [3.888, 5.636, 9.577], [4.786, 2.671, 12.158], [5.204, 9.62, 10.065], [6.68, 9.371, 10.707], [2.228, 7.192, 5.951], [10.527, 9.012, 11.656], [4.264, 2.882, 6.112], [7.805, 0.562, 6.166], [8.265, 0.832, 7.711], [10.493, 1.385, 11.26], [5.854, 2.13, 9.657], [6.43, 4.737, 9.392], [6.435, 10.212, 6.162], [4.238, 3.925, 7.369], [1.629, 5.84, 11.478], [4.31, 6.599, 7.25], [1.216, 6.392, 9.977], [3.308, 7.849, 6.96], [2.096, 3.082, 10.747], [1.146, 7.729, 9.055], [9.959, 0.975, 9.795], [7.058, 3.302, 5.849], [7.961, 8.455, 10.376], [2.971, 6.754, 11.814], [5.545, 3.432, 5.232], [0.199, 7.421, 7.746], [9.769, 2.704, 11.848], [9.999, 6.721, 20.265], [8.015, 4.773, 19.08], [4.768, 3.316, 22.444], [0.886, 3.319, 23.918], [7.552, 7.396, 15.785], [0.486, 8.14, 16.252], [6.183, 5.071, 21.961], [3.654, 5.066, 22.156], [3.328, -0.185, 23.966], [7.336, 7.068, 19.44], [7.432, 1.566, 23.544], [1.185, 5.258, 19.874], [8.905, 5.067, 22.156], [7.432, 8.565, 23.544], [0.94, 10.031, 15.618], [2.088, 6.996, 19.772], [7.982, 2.037, 19.123], [8.577, 6.815, 23.968], [6.137, 3.319, 23.916], [6.181, 1.569, 21.958], [9.86, 6.872, 13.669], [2.183, 8.564, 23.546], [9.094, 7.35, 17.348], [8.33, 3.344, 16.503], [2.182, 5.065, 23.546], [4.769, 6.817, 22.445], [2.314, 4.359, 11.668], [5.546, 1.06, 17.961], [2.182, 1.566, 23.544], [0.887, -0.181, 23.917], [0.939, 8.932, 18.015], [10.02, 3.316, 22.444], [10.019, 6.818, 22.444], [0.886, 6.821, 23.92], [0.932, 1.57, 21.96], [5.574, 1.341, 14.547], [10.518, -0.195, 20.333], [1.808, 0.483, 17.164], [6.192, 5.176, 19.929], [3.655, 8.565, 22.156], [2.272, 3.555, 19.718], [6.216, 1.331, 19.769], [8.578, -0.185, 23.967], [10.23, 3.292, 20.294], [9.258, 3.252, 18.325], [6.584, 3.993, 14.211], [3.327, 6.813, 23.968], [3.654, 1.568, 22.155], [4.781, 8.313, 18.195], [8.904, 8.567, 22.156], [5.907, 8.577, 19.813], [3.328, 3.316, 23.97], [2.751, 2.073, 16.506], [10.018, -0.183, 22.443], [4.874, -0.216, 20.402], [4.677, 1.634, 16.363], [7.363, 2.16, 12.285], [4.768, -0.183, 22.443], [6.136, -0.179, 23.917], [0.934, 5.071, 21.962], [8.905, 1.568, 22.154], [6.136, 6.82, 23.919], [1.5, 8.962, 19.899], [0.933, 8.57, 21.96], [5.766, 8.335, 15.643], [2.772, 7.715, 16.038], [7.433, 5.065, 23.546], [6.183, 8.57, 21.961], [4.992, 6.694, 20.372], [2.35, 0.272, 19.186], [8.578, 3.315, 23.968], [1.246, 1.89, 19.93], [6.844, 4.121, 15.984], [7.279, 10.017, 19.692], [9.158, 0.55, 14.758], [8.934, 6.372, 18.865], [10.861, 1.828, 18.042], [3.664, -0.296, 16.405], [4.262, 8.529, 16.574], [7.875, 4.742, 11.61], [10.401, 5.127, 18.285], [0.495, 6.422, 15.17], [6.048, 2.542, 13.404], [2.618, 5.073, 15.858], [5.412, 3.351, 20.192], [8.806, -0.202, 18.087], [6.841, 5.753, 16.588], [9.303, 8.469, 15.041], [2.92, 9.526, 13.722], [0.736, 8.294, 12.871]]}, "run_times": ["melt and quench of 2 cells with the learned potential PET-MAD, 64 runs (162 atoms): 2,270 to 5,699 s each on 4 vCPUs (AMD EPYC, Intel Xeon).", "r²SCAN relaxation, 128 runs (162 atoms): 89 to 699 s each on 16 vCPUs (AMD EPYC, Intel Xeon).", "HSE06 single point, 4 runs (162 atoms): 408 to 1,136 s each on 16 vCPUs (AMD EPYC, Intel Xeon)."]}